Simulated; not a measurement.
{"step": "N2H4* → 2 NH2*", "covered_by": "hfac*, 2 in the cell, or 1.3 a nm²", "abbreviations": {"hfac": "hexafluoroacetylacetonate, C5HO2F6"}, "face": "Rh(111)", "about": "Part of a network of reactions for the thermal atomic layer deposition of Rh on itself. The slab was cut from the crystal at rev-vdW-DF2's lattice (a = 3.811 Å), and is 6.6 Å thick, with its lowest 50% of atoms held. In rev-vdW-DF2's tests of this slab with Cl, CO and an adatom, a finer k-mesh than the energies' moved an energy of adsorption by up to 0.01 eV (0.6%), a wider cell (where the site was the same) by 0.04 eV (2.1%), and more held layers by 0.06 eV (3.0%), where the percentages are of those energies' mean size. The clean slab has no moment in rev-vdW-DF2, but r²SCAN+rVV10 has a magnetic state that is 3 meV an atom lower, which isn't used.", "method": "Plane-wave PAW DFT in our DFT code. rev-vdW-DF2 made the structures and vibrations, from starts that learned potentials proposed, and r²SCAN+rVV10, optB88-vdW and RPBE are single points on those structures. optB88-vdW is close kin to rev-vdW-DF2, so their agreement shows little. RPBE has no dispersion, so it binds large fragments too weakly, to the slab and to each other. A star marks what is adsorbed. Energies are electronic, with no zero-point energy unless they say so. PET-MAD ran with D3 dispersion. The slab is Rh100, with its lowest 50 atoms held, in a cell of 1.57 nm² by 25 Å, with a dipole correction. Its k-mesh is 2×2 shifted for structures and 3×3 for energies, which are extrapolated from a Gaussian smearing of 0.2 eV. Each energy had a search for lower electronic states. rev-vdW-DF2's also tested for a magnet, and the other methods have spin only where it found one. In a bond or a structure the slab's atoms are marked (s) and the layer's (l), and z is from the slab's highest atom under the layer alone. Atoms count as bonded within 1.22 times the sum of their covalent radii plus 0.1 Å, and hollows of different stacking aren't told apart. Wavenumbers are with the slab held still, so by the reduced mass the stretch of a bond to one of its atoms is too low, by up to about half where that atom is much the lighter. The layer is held still too, so the stretch of a heavy atom's bond to one of its light atoms can be several times too low. The layer's copies are spectators, and whatever the equation names is added to them. Every structure has that same count, which stay whole on the slab but are arranged anew, and its energy is taken against the layer alone, as its own search arranged it, which needn't be the lowest way. What is added can squeeze the spectators into the rest of a small cell, which can cost more than on a wide face at this coverage. Only a metal atom that is added, bare or in a complex, may bond to spectators, and not if one of its ligands is their like. Any other bond to one counts as another species, and so as another step. Whether such a layer would form, or last at a process's temperature, isn't tested here. Each reactant and product is at its lowest found, in a cell of its own with the whole layer.", "the_layer_alone_in_rev-vdW-DF2": {"copies_by_their_bonds": {"C to 1 Rh (×3); O to 1 Rh; O to 2 Rh": 2}}, "search": "The learned potential PET-MAD began 18 scans and 40 guesses with the bonds half made, tried tops in 64 further arrangements of the spectators, and refined the lowest. DFT tried 3 of its lowest paths, and a lower one may exist. Moves between sites, of the spectators too, are taken to be faster than the step.", "known_errors": ["Against 15 barriers of small molecules on Ru, Rh, Ir and NiAl, derived from measurements (three are those of functionals that match molecular beams, one of them RPBE), the mean absolute error was 0.41 eV (46% of the mean size) in rev-vdW-DF2, 0.50 (55%) in r²SCAN+rVV10, 0.35 (39%) in optB88-vdW and 0.16 (18%) in RPBE. On average rev-vdW-DF2 put the 7 from the gas 0.56 eV (77%) too low, the 5 splittings on the surface 0.29 eV (31%) too low and the 3 recombinations 0.28 eV (22%) too high. In rev-vdW-DF2, 29 differences between them of over 0.2 eV (0.87 on average) were 58% off, and 86% had the right sign. So rev-vdW-DF2 missed our pass mark (0.2 eV and 25%, with differences under 50% off and 85% right in sign). RPBE met it. Trends between faces are barely tested. No measured case had a halogen, a precursor or a large ligand, or was on Mo or a silicide.", "That check is of clean faces. Among spectators only two values were checked, water's binding among O on Ru and CO's barrier to burning among O on Rh (with 0.44 of a layer, against the measured 0.5), and the mean absolute error was 0.18 eV (20% of the mean size) in rev-vdW-DF2, 0.33 (37%) in r²SCAN+rVV10, 0.18 (21%) in optB88-vdW and 0.27 (30%) in RPBE. These are too few for a pass.", "A lower arrangement may exist. A fragment that is no step's reactant has seldom had such a start.", "Of 161 random states and tops on covered faces, a search twice as long from another seed found one lower by over 0.1 eV for 29 (18%), by 1.12 eV at most, and only a higher one for 25. It found one for 1 of the 2 that had none.", "In 14 random cases with no spin in the narrower cells, VASP's r²SCAN+rVV10 gave the saddles' heights over their two ends within 0.008 eV of this program's on average (1.0% of their mean size), and 0.04 eV at worst."], "outcome": "The top is a saddle that was converged on DFT's forces, with a negative curvature along its mode. DFT relaxations from its two sides gave the structures before and after it. Those could stop at 0.05 eV/Å, so either may be a shelf and no true minimum.", "top_above_the_reactants_eV": {"covered": {"rev-vdW-DF2": 0.62, "r²SCAN+rVV10": 0.71, "optB88-vdW": 0.56, "RPBE": 0.6, "range": "0.15 eV, 24% of their mean size (0.15 eV without RPBE)"}, "clean": {"rev-vdW-DF2": 0.39, "r²SCAN+rVV10": 0.49, "optB88-vdW": 0.33, "RPBE": 0.33}}, "top_above_the_free_molecule_eV": {"covered": {"rev-vdW-DF2": -1.54, "r²SCAN+rVV10": -1.66, "optB88-vdW": -1.61, "RPBE": -0.5, "range": "1.16 eV, 87% of their mean size (0.12 eV without RPBE)", "signs": "agree"}, "clean": {"rev-vdW-DF2": -1.17, "r²SCAN+rVV10": -1.28, "optB88-vdW": -1.19, "RPBE": -0.27}}, "top_above_the_products_eV": {"covered": {"rev-vdW-DF2": 1.79, "r²SCAN+rVV10": 1.99, "optB88-vdW": 1.72, "RPBE": 1.55, "range": "0.44 eV, 25% of their mean size (0.27 eV without RPBE)"}, "clean": {"rev-vdW-DF2": 1.69, "r²SCAN+rVV10": 1.92, "optB88-vdW": 1.66, "RPBE": 1.59}}, "reaction_energy_eV": {"covered": {"rev-vdW-DF2": -1.17, "r²SCAN+rVV10": -1.28, "optB88-vdW": -1.16, "RPBE": -0.96, "range": "0.32 eV, 28% of their mean size (0.12 eV without RPBE)", "signs": "agree"}, "clean": {"rev-vdW-DF2": -1.3, "r²SCAN+rVV10": -1.44, "optB88-vdW": -1.33, "RPBE": -1.26}}, "rise_of_the_top_from_the_clean_face_eV": {"rev-vdW-DF2": -0.37, "r²SCAN+rVV10": -0.38, "optB88-vdW": -0.41, "RPBE": -0.23, "range": "0.18 eV, 52% of their mean size (0.04 eV without RPBE)", "signs": "agree"}, "rates": {"about": "By transition-state theory, at kT/h over the highest in free energy of the top and the two sides, with no tunnelling, diffusion or count of equivalent paths. Where two fragments meet, a constant is per site, and is to be multiplied by both coverages. The adsorbate's atoms vibrate harmonically on a rigid slab, with imaginary modes and those under 50 cm⁻¹ raised to that, which understates the entropy of what is loosely bound. They leave out the layer's own vibrations and the entropy of its arrangements.", "°C": [200, 300, 400], "forward": {"rev-vdW-DF2_zero_point_change_to_the_top_eV": -0.17, "rev-vdW-DF2_prefactor_over_the_top_at_300_°C_per_s": "2.0e+13", "log10_rate_constant_per_s": {"rev-vdW-DF2": [8.3, 9.3, 10.0], "r²SCAN+rVV10": [7.4, 8.5, 9.3], "optB88-vdW": [9.0, 9.9, 10.5], "RPBE": [8.6, 9.5, 10.2], "range": [1.6, 1.4, 1.2], "range_without_RPBE": [1.6, 1.4, 1.2]}}, "backward": {"rev-vdW-DF2_zero_point_change_to_the_top_eV": -0.09, "rev-vdW-DF2_prefactor_over_the_top_at_300_°C_per_s": "3.1e+13", "log10_rate_constant_per_s": {"rev-vdW-DF2": [-4.7, -1.4, 0.9], "r²SCAN+rVV10": [-6.9, -3.2, -0.7], "optB88-vdW": [-4.0, -0.8, 1.4], "RPBE": [-2.2, 0.6, 2.6], "range": [4.7, 3.8, 3.3], "range_without_RPBE": [2.9, 2.4, 2.1]}}, "from_the_gas": {"about": "Of an ideal gas that is trapped at every collision, and then either leaves or takes this step, on 15 sites a nm². It assumes a free way to where the path begins, which may be a ready hole in the layer, so the real chance may be orders of magnitude lower.", "collisions_per_site_and_s_at_10_Pa": [14000.0, 13000.0, 12000.0], "log10_chance_per_collision_if_the_way_in_is_free": {"rev-vdW-DF2": [0.0, 0.0, 0.0], "r²SCAN+rVV10": [0.0, 0.0, 0.0], "optB88-vdW": [0.0, 0.0, 0.0], "RPBE": [0.0, -0.1, -0.3], "range": [0.0, 0.1, 0.3], "range_without_RPBE": [0.0, 0.0, 0.0]}}}, "in_rev-vdW-DF2": {"apart": {"N2H4*": "N to 1 Rh (×2)", "NH2*": "N to 2 Rh"}, "along_the_path": {"before": {"eV_against_the_top_on_the_structures_mesh": -0.63, "parting_N1–N4_Å": 1.47, "bonded": "N to 1 Rh (×2)"}, "top": {"eV_against_the_top_on_the_structures_mesh": 0.0, "parting_N1–N4_Å": 2.34, "bonded": "N to 1 Rh (×2)"}, "after": {"eV_against_the_top_on_the_structures_mesh": -1.36, "parting_N1–N4_Å": 5.18, "bonded": "N to 2 Rh (×2)"}}, "at_the_top": {"bonds_to_the_slab_Å": {"N1–Rh(s)": [1.93], "N4–Rh(s)": [1.94]}, "own_bonds_Å": {"N1–H2": 1.03, "N1–H3": 1.02, "N4–H5": 1.02, "N4–H6": 1.02}, "bader_charge_e": -0.09, "bader_charges_e": {"N1": -0.86, "H2": 0.42, "H3": 0.39, "N4": -0.84, "H5": 0.4, "H6": 0.39}, "work_function_eV": {"the_layer_alone": 5.93, "with_it": 5.49}, "wavenumbers_cm-1": "126i 163 195 210 407 459 492 520 560 645 702 740 1429 1460 3282 3372 3453 3492", "to_the_nearest_spectators_Å": ["H2–O(l) 2.09", "H6–F(l) 2.40"], "structure_Å": "N1 0.00 0.00 1.81; H2 0.24 0.86 2.32; H3 0.13 -0.85 2.35; N4 -2.34 -0.01 1.84; H5 -2.45 0.81 2.44; H6 -2.48 -0.88 2.36; Rh(s) 0.10 0.04 -0.12; Rh(s) -2.55 0.08 -0.08; O(l) 1.09 2.71 1.83; F(l) -4.71 -1.75 2.61"}}, "notes": ["Some of the clean face's values are from a cell of another width."], "doubts": ["The barrier to getting through the layer from the gas has no estimate here, and may be what limits this step."], "run_times": ["a search for a fragment's layers with the learned potential PET-MAD (184 atoms): 4,902 s on 16 vCPUs (AMD EPYC).", "anneals by molecular dynamics, and relaxations with a learned potential, and not DFT (128 atoms): 99 s on one shared H100.", "relaxations with a learned potential, and not DFT (128 atoms): 2 s on one shared H100.", "rev-vdW-DF2 relaxation of a slab in our DFT code, 4 runs (128 atoms): 282 to 428 s each on 16 vCPUs (AMD EPYC).", "rev-vdW-DF2 single point on a slab in our DFT code, with a search for lower electronic states, 4 runs (128 to 134 atoms): 104 to 2,424 s each on 16 vCPUs (AMD EPYC, Intel Xeon).", "a search for a fragment's poses with the learned potential PET-MAD (106 atoms): 312 s on 16 vCPUs (AMD EPYC).", "a search for a step's saddles with the learned potential PET-MAD, 2 runs (106 to 134 atoms): 1,428 to 3,359 s each on 16 vCPUs (Intel Xeon).", "a search for a fragment's poses among spectators with the learned potential PET-MAD (134 atoms): 517 s on 16 vCPUs (AMD EPYC).", "rev-vdW-DF2 search for a saddle and its ends in our DFT code, with the learned potential PET-MAD choosing the steps (134 atoms): 10,001 s on 16 vCPUs (AMD EPYC).", "r²SCAN+rVV10 single point on a slab in our DFT code, with a search for lower electronic states, 2 runs (128 to 134 atoms): 762 to 1,864 s each on 16 vCPUs (Intel Xeon).", "optB88-vdW single point on a slab in our DFT code, with a search for lower electronic states, 2 runs (128 to 134 atoms): 265 to 548 s each on 16 vCPUs (Intel Xeon).", "RPBE single point on a slab in our DFT code, with a search for lower electronic states, 2 runs (128 to 134 atoms): 91 to 140 s each on 16 vCPUs (AMD EPYC, Intel Xeon).", "rev-vdW-DF2 force constants of an adsorbate by finite differences in our DFT code (134 atoms): 1,495 s on 16 vCPUs (AMD EPYC)."]}